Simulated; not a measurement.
{"formula": "V3Si", "space_group": "Pm-3n", "property": "the elastic constants, and the bulk, shear and Young's moduli", "method": {"name": "small strains, starting from the crystal as relaxed in rev-vdW-DF2", "program": "VASP 6.6.1", "run_in": "rev-vdW-DF2", "as_run": ["VASP strained the relaxed crystal, in rev-vdW-DF2."], "in_general": "The cell is strained slightly along each independent direction, its atoms are relaxed, and the elastic constants are read from the stresses, in the ground state's own method and magnetic order. The moduli are Hill's means for a dense polycrystal at 0 K. They say how a perfect crystal gives at first, and nothing of when it yields or breaks. Our DFT code, VASP or ABINIT gives the forces and stresses, and our own scripts fit the constants to them. Outside our DFT code they also relax the atoms, and they correct VASP's stress for its cutoff."}, "notes": ["VASP strained the relaxed crystal, in rev-vdW-DF2."], "structure": {"cell": {"a": 4.677}, "sites": [["V", "6c", 0.25, 0, 0.5], ["Si", "2a", 0, 0, 0]], "relaxed_in": "rev-vdW-DF2", "starting_structure": "a measured one from the Crystallography Open Database"}, "values": {"bulk_modulus_in_GPa": 202, "shear_modulus_in_GPa": 46, "Young's_modulus_in_GPa": 128}, "notes_on_the_results": {"notes": ["Elastic constants in GPa (atoms relaxed under strains of about 2%): C₁₁ = 237, C₁₂ = 185, C₄₄ = 66.8.", "A polycrystal, by Hill's mean: bulk modulus 202 GPa, shear modulus 45.9 GPa, Young's modulus 128 GPa, Poisson's ratio 0.39."]}, "run_times": {"this_calculation": ["The learned potential PET-OMat, finite-difference Hessian to precondition DFT's relaxation, 2 runs (8 atoms): 11 to 12 s each on 4 vCPUs (Intel Xeon).", "VASP, rev-vdW-DF2 relaxation in a fixed cell for the elastic constants, 2 runs (8 atoms, 15×15×15 k-mesh): 29 min (5 steps) and 34 min (6 steps) on 16 vCPUs (Intel Xeon).", "Together these used 17 vCPU-hours."]}}